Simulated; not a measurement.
{"kind": "a ferroelectric domain wall's energy and its barrier to moving", "material": "GaN", "phase": "wurtzite (P6₃mc), whose non-polar parent has flat hexagonal layers. That phase is assumed, and needn't be the stable one, nor switch in practice", "condition": "a bulk crystal strained across its polar axis, by −3% in both directions, with c relaxed, as in a film", "wall": "180° wall on (10-10), the zigzag inversion boundary IDB*", "method": "Plane-wave PAW DFT at 0 K, with no applied field and no zero-point energy, in our DFT code, whose builds are named with the runs below. The main method is r²SCAN+rVV10, on whose forces the structures were relaxed. The periodic cell has 36 sites and two walls, and is 24 Å long. Its first two vectors are the single domain's, and its third was free, under that domain's own stress, so that the energies are enthalpies. The two domains were joined at a plane and relaxed, from 3 starts. The learned potential PET-MAD then relaxed 15 shaken or shifted copies of one wall, and found no other low form that passed our tests. The step is a climbing elastic band of 7 images, on which one wall moves by 2.67 Å to its next like place, everywhere at once. PET-MAD relaxed 4 starting paths, and DFT 2 of them, with steps that the potential proposed. All that was done again in r²SCAN and PBEsol, each from its own relaxed crystal. The values in LDA and HSE06 are single points on the main method's structures, stretched to each one's own lattice, which tend to agree better than separate relaxations would. Our DFT code's energies are on a 4×6×1 k-mesh through Γ, where the relaxations had it shifted, at a cutoff of 540 eV (510 in HSE06). Its search for lower electronic states was on for each of those points, which were closed shells, without spin. A real wall moves far more easily, by small nuclei and with the help of heat.", "numerical_checks": "In a few early wurtzites and PbTiO₃, VASP's wall energies and barriers on the same structures lay within 3% of these. In 19 walls a search three times as wide changed no energy by over 0.1%, and lowered no barrier by over 3.4 mJ/m² (7%). In short cells of 17 wurtzites and PbTiO₃ the RPA's wall energies lay 3 to 14% over r²SCAN's, and its barriers within 9%. In AgI, CuI and CuBr its energies were 25 to 290% higher, and its barriers up to 41%. In nine fluorites its energies lay within 3%, but for the Pbca wall's, which were about 10 mJ/m² (35 to 71%) lower, and its barriers were up to 54% higher. In longer cells GaN's values moved by under 1%, and the energy and barrier of PbTiO₃'s 90° wall by 1.5 and 11%.", "series": ["The 180° wall on (10-10), the zigzag inversion boundary IDB*, in bulk GaN that is strained across its polar axis, changing the biaxial strain"], "lab_check": "No measured barrier or binding energy was found, nor any directly measured wall energy, so those are unchecked. The main method met five of six marks on walls' structure and gap, which were set beforehand. At GaN's (10-10) wall one domain's Ga layers lie 7.5 pm along c from the other's N layers, against a measured 8 ± 1 (7% less), and the wall expands by 4.7 pm, against 0 ± 4, which is the miss (1.7% of the planes' spacing; Labat et al., doi:10.1021/acsnano.5b03857). That plane is lower than (11-20), as is seen. The gap there is unchanged within 0.4%, where luminescence suggests a fall of 0.55% (arXiv:1607.04036). That met its mark only barely, so small changes of a gap shouldn't be trusted. In GaN with 31% Sc, the steps between facing columns are 2% larger for the metals, and 15% smaller for N, than those imaged in a film that its authors modelled at that share (arXiv:2312.08645).", "wall_energy_mJ_per_m2": {"r²SCAN+rVV10": 404.4, "r²SCAN": 379.5, "PBEsol": 377.2, "LDA": 412.7, "HSE06": 365.9}, "barrier_to_one_step_mJ_per_m2": {"r²SCAN+rVV10": 723.7, "r²SCAN": 711.3, "PBEsol": 693.6, "LDA": 740.8, "HSE06": 715.1}, "agreement": "The methods agree on the sign of the wall's energy, and span 11% of the largest value. The methods agree on the sign of the barrier, and span 6% of the largest value.", "frame": "The wall lies in the xy plane, with the domain A above it and B below, and a step moves it upwards, so that B grows. From the non-polar parent, A's cations are shifted against its anions towards +x, and B's towards −x, and at a 90° wall both towards +z as well. A row is a line of atoms along x.", "in_r²SCAN+rVV10": {"single_domain": {"lattice_Å": {"a": 3.082, "c": 5.251}, "tensile_stress_GPa": {"a": -15.1, "c": 0.0}, "change_of_polarisation_as_the_wall_passes_by_Berry_phases_µC_per_cm2": 294.6}, "expansion_across_the_wall_pm": 4, "offset_of_A's_cation_lattice_from_B's_along_x_and_y_pm": [75, 0], "rows_across_the_wall": {"columns": "element, height above the wall (Å), shift along x (Å) from the middle of its three anions in the basal plane and the two along c", "rows": ["Ga -4.4 -0.689", "Ga -3.6 -0.697", "Ga -1.8 -0.693", "Ga -0.9 -0.549", "Ga 0.9 0.549", "Ga 1.8 0.693", "Ga 3.6 0.697", "Ga 4.4 0.688", "Ga 6.2 0.690"]}, "bonds_and_charges": {"about": "An ion's neighbours are the counter-ions within 1.27 times the mean of its three shortest bonds.", "in_a_domain": {"Ga": {"ions_by_number_of_neighbours": {"4": 2}, "shortest_mean_longest_bond_Å": [1.908, 1.915, 1.936], "least_and_most_Bader_charge": [1.68, 1.68]}, "N": {"least_and_most_Bader_charge": [-1.68, -1.68]}}, "within_2.9_Å_of_the_wall": {"Ga": {"ions_by_number_of_neighbours": {"4": 4}, "shortest_mean_longest_bond_Å": [1.884, 1.906, 1.963], "least_and_most_Bader_charge": [1.68, 1.7]}, "N": {"least_and_most_Bader_charge": [-1.7, -1.68]}}, "the_same_at_the_top_of_the_step": {"Ga": {"ions_by_number_of_neighbours": {"3": 1, "4": 4}, "shortest_mean_longest_bond_Å": [1.844, 1.897, 2.033], "least_and_most_Bader_charge": [1.66, 1.7]}, "N": {"least_and_most_Bader_charge": [-1.72, -1.68]}}}, "step": {"wall's_area_in_the_cell_Å2": 16.2, "images'_energies_meV": [0, 87, 485, 731, 670, 672, 731, 342, 0], "share_of_the_step's_dipole_by_formal_charges": [0.0, 0.05, 0.18, 0.34, 0.45, 0.55, 0.66, 0.87, 1.0], "furthest_move": "Ga, by 0.73 Å", "order": "The cell's 2 moving rows go one after another.", "field_that_would_tilt_every_image_below_the_start_to_first_order_MV_per_cm": 34.0}}, "in_r²SCAN": {"lattice_Å": {"a": 3.088, "c": 5.26}, "tensile_stress_GPa": {"a": -15.0, "c": 0.0}, "change_of_polarisation_as_the_wall_passes_by_Berry_phases_µC_per_cm2": 292.7}, "in_PBEsol": {"lattice_Å": {"a": 3.087, "c": 5.262}, "tensile_stress_GPa": {"a": -14.3, "c": 0.0}, "change_of_polarisation_as_the_wall_passes_by_Berry_phases_µC_per_cm2": 293.4}, "band_edges": {"about": "On the k-mesh, with the potentials lined up in the middles of the domains.", "r²SCAN+rVV10": {"gap_of_a_single_domain_eV": 2.442, "gap_of_the_cell_with_walls_eV": 2.527, "shifts_of_its_valence_and_conduction_edges_eV": [-0.02, 0.07]}, "HSE06": {"gap_of_a_single_domain_eV": 3.331, "gap_of_the_cell_with_walls_eV": 3.423, "shifts_of_its_valence_and_conduction_edges_eV": [-0.03, 0.07]}}, "structure_in_r²SCAN+rVV10": {"about": "The atoms within 5.5 Å of the plane where the domains were joined, in Å.", "cell": [[5.251, 0.0, 0.0], [0.0, 3.082, 0.0], [-0.001, 1.541, 24.097]], "atoms": ["Ga -0.465 1.541 -4.459", "N 2.849 1.541 -4.460", "Ga 2.154 0.000 -3.580", "N 0.223 0.000 -3.574", "Ga -0.467 0.000 -1.785", "N 2.862 0.000 -1.797", "Ga 2.179 1.541 -0.946", "N 0.215 1.541 -0.943", "Ga 0.270 1.541 0.958", "N 2.233 1.541 0.954", "Ga 2.916 3.082 1.796", "N -0.414 3.082 1.809", "Ga 0.294 3.082 3.591", "N 2.226 3.082 3.585", "Ga 2.913 1.541 4.471", "N -0.401 1.541 4.472"]}, "run_times": ["r²SCAN+rVV10 relaxation of the unit cell in our DFT code, with starts or steps proposed by the learned potential PET-MAD, and its Berry phases, 2 runs (4 atoms): 25 to 33 s each on 8 vCPUs (AMD EPYC).", "r²SCAN+rVV10 relaxations and elastic bands of a clean wall in our DFT code, with starts or steps proposed by the learned potential PET-MAD (36 atoms): 483 s on 8 vCPUs (AMD EPYC).", "r²SCAN+rVV10 single points in our DFT code, with a search for lower electronic states (36 atoms): 49 s on 8 vCPUs (AMD EPYC).", "LDA relaxation of the unit cell in our DFT code, with starts or steps proposed by the learned potential PET-MAD, and its Berry phases, 2 runs (4 atoms): 28 to 48 s each on 8 vCPUs (AMD EPYC).", "LDA single points in our DFT code, with a search for lower electronic states (36 atoms): 24 s on 8 vCPUs (AMD EPYC).", "HSE06 relaxation of the unit cell in our DFT code, with starts or steps proposed by the learned potential PET-MAD, 2 runs (4 atoms): 26 to 28 s each on 8 vCPUs (AMD EPYC).", "HSE06 single points in our DFT code, with a search for lower electronic states (36 atoms): 20 s on one H200.", "r²SCAN relaxation of the unit cell in our DFT code, with starts or steps proposed by the learned potential PET-MAD, and its Berry phases, 2 runs (4 atoms): 25 to 29 s each on 8 vCPUs (AMD EPYC).", "r²SCAN relaxations and elastic bands of a clean wall in our DFT code, with starts or steps proposed by the learned potential PET-MAD (36 atoms): 598 s on 8 vCPUs (AMD EPYC).", "r²SCAN single points in our DFT code, with a search for lower electronic states (36 atoms): 31 s on 8 vCPUs (AMD EPYC).", "PBEsol relaxation of the unit cell in our DFT code, with starts or steps proposed by the learned potential PET-MAD, and its Berry phases, 2 runs (4 atoms): 22 to 30 s each on 8 vCPUs (AMD EPYC).", "PBEsol relaxations and elastic bands of a clean wall in our DFT code, with starts or steps proposed by the learned potential PET-MAD (36 atoms): 460 s on 8 vCPUs (AMD EPYC).", "PBEsol single points in our DFT code, with a search for lower electronic states (36 atoms): 27 s on 8 vCPUs (AMD EPYC)."]}